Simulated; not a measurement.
{"formula": "Ni6Pt5Ga", "space_group": "Immm", "property": "plasma frequency and Fermi velocity", "method": {"name": "r²SCAN", "program": "The DFT code and BoltzTraP2 26.3.1", "known_error": "In our tests on 28 metals, its plasma frequencies missed the measured ones by 13% in the median and were mostly too high, most of all in the magnets Fe and FeSn, at 1.7 and 2.6 times the measured."}, "notes": ["BoltzTraP2 interpolated the bands from 1513 irreducible k-points. The sums over the Fermi surface are at 300 K, without spin–orbit coupling. The plasma frequency is Drude's, unscreened. All electrons are taken to have one mean free path λ, which isn't calculated. Correlations that make electrons heavier are left out.", "These are the figures of the magnetic order that is given, and can change much with that order.", "The remaining notes are on the crystal's structure and ground state.", "r²SCAN can give a metal moments that are too large, or that the real one lacks, and can choose the wrong order."], "structure": {"cell": {"a": 3.778, "b": 7.284, "c": 11.287}, "sites": [["Ni", "4g", 0, 0.2458, 0], ["Ni", "8l", 0, 0.2505, 0.3333], ["Pt", "2b", 0, 0.5, 0.5], ["Pt", "4i", 0, 0, 0.1688], ["Pt", "4j", 0.5, 0, 0.342], ["Ga", "2c", 0.5, 0.5, 0]], "relaxed_in": "r²SCAN", "starting_structure": "a calculated one from the Alexandria database"}, "values": {"plasma_frequency_eV": 4.52, "rms_fermi_velocity_1e5_m_per_s": 3.09, "resistivity_times_mean_free_path_1e-16_ohm_m2": 10.4, "lowest_plasma_frequency_eV": 4.4, "highest_plasma_frequency_eV": 4.62, "resistivity_times_mean_free_path_along_best_axis_1e-16_ohm_m2": 9.28, "resistivity_times_mean_free_path_along_worst_axis_1e-16_ohm_m2": 12.2, "spin_polarisation_of_current_percent": 53}, "ground_state": {"method": "r²SCAN", "program": "dft", "energy_above_hull_meV_per_atom": 36, "magnetic_order": "ferromagnetic"}, "notes_on_the_results": {"notes": ["The plasma frequency is 4.62 eV along a, 4.53 along b and 4.40 along c, with a root mean square of 4.52.", "The resistivity times λ is 9.28 × 10⁻¹⁶ Ω m² along b, 10.2 along a and 12.2 along c, with a harmonic mean of 10.4.", "The mean plasma frequency is 3.95 eV for the majority spin and 2.19 eV for the minority spin, which add in squares. In these sums the two spins have 0.18 and 0.88 states per eV and atom, with root-mean-square velocities of 6.55 and 1.65 × 10⁵ m/s. With one relaxation time, the current's spin polarisation is 53%, in favour of the majority spin."]}, "run_times": {"this_property": ["r²SCAN single point with band energies, 11 runs (12 atoms, 675 k-points, spin-polarised): from 32 s (bands at 98 k-points) to 95 s (bands at 320 k-points) on 16 vCPUs, summing to 9.4 min.", "BoltzTraP2, band interpolation and Boltzmann transport, 4 runs (12 atoms, 20 bands): from 25 s (98 irreducible k-points) to 45 s (1,513 irreducible k-points) on 4 vCPUs (AMD EPYC), summing to 2.2 min.", "Together these used 2.7 vCPU-hours."]}}